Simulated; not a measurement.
{"formula": "SnTe", "space_group": "Fm-3m", "property": "the optical frequencies, with the atoms that move in each", "method": {"name": "lattice dynamics at Γ, starting from the crystal as relaxed in SCAN", "program": "VASP 6.6.1", "run_in": "SCAN", "as_run": ["VASP calculated the vibrations at Γ from displacements in SCAN, for the relaxed crystal."], "by_quantity": ["highest phonon at Γ without LO–TO splitting: SCAN; negative for an imaginary frequency, so the structure is unstable in this method"], "in_general": "The harmonic frequencies at the zone centre of the primitive cell are calculated in the ground state's own method and magnetic order, for a metal or an insulator. They leave out the longitudinal shift, anharmonicity and the rest of the zone, so they can't show that a crystal is stable. Against 15 or more crystals' measurements, r²SCAN's and HSE06's highest frequency was typically 2 or 3% off, more if soft. Our DFT code gives the force constants, or VASP the forces on displaced atoms, from which our own scripts take them. The scripts impose the crystal's symmetry and the acoustic sum rule, and find the modes.", "caveats": ["An imaginary frequency means that in SCAN the crystal would distort along that vibration."]}, "notes": ["VASP calculated the vibrations at Γ from displacements in SCAN, for the relaxed crystal."], "caution": "Some of these results are doubtful; see the notes after them.", "structure": {"cell": {"a": 6.344}, "sites": [["Sn", "4a", 0, 0, 0], ["Te", "4b", 0.5, 0.5, 0.5]], "relaxed_in": "SCAN", "starting_structure": "a measured one from the Crystallography Open Database"}, "values": {"lowest_optical_vibration_at_Γ_in_cm⁻¹": -55, "highest_vibration_at_Γ_without_the_longitudinal_shift_in_cm⁻¹": -55}, "notes_on_the_results": {"notes": ["Optical vibrations at Γ in cm⁻¹: 55i (×3). Its kinetic energy is 52% Sn and 48% Te.", "An imaginary frequency means that in SCAN the crystal would distort along that vibration. Moving the atoms along the vibration at 55i cm⁻¹ would lower the space group to I4mm, R3m or Imm2, or further, depending on how its components are combined.", "With an imaginary vibration, no element's frequency in step with its copies is given, nor the root mean square of all."]}, "run_times": {"this_calculation": ["VASP, SCAN forces in one displaced cell for Γ phonons, 4 runs (2 atoms, 15×15×15 k-mesh): 60 s to 1.9 min each on 16 vCPUs (AMD EPYC), summing to 6.0 min."]}}